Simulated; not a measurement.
{"formula": "Ba2TmRuO6", "space_group": "Fm-3m", "property": "phonon spectrum", "method": {"name": "harmonic phonons by finite displacements in r²SCAN", "program": "Our DFT code for the forces and phonopy 4.13 for the interpolation, with our own scripts for the force constants and sums", "known_error": "In our tests of r²SCAN on magnetic insulators, mostly with a U, the highest optical frequency at Γ, without any longitudinal shift, was typically 1% from the measured one and at worst 35% (17 crystals), and the entropy, which lacks the spins' part, up to 22% too low (4)."}, "notes": ["The force constants are from frozen waves at 4 distinct wavevectors, on a superlattice that is at least 11 Å across.", "Its magnetic state has less symmetry than its space group, as has any distortion that comes with it, which can split modes, and where it makes two kinds of one named point, the softer is listed.", "The LO–TO splitting is from Born charges and ε∞ found by perturbation theory in our DFT code with PBEsol+U, on the crystal as relaxed in PBEsol+U, with a U of 3.5 eV on Ru, so the longitudinal modes and the highest frequency are less sure than the rest.", "The sums over the modes are given whether or not the crystal survives to each temperature, and leave out anharmonicity, thermal expansion and the spins' part.", "The sums also lack the part of the 4f electrons that are held in the core.", "An instability between the calculated wavevectors could be missed, as could a weak one to a uniform strain.", "The Debye temperature is that of a Debye spectrum with the same mean frequency, and can lie far from the usual one, which rests on the sound waves.", "The dispersion's lines are in the reciprocal axes of the conventional cell, and run from Γ up to the wave that doubles the primitive cell. A point with * is interpolated, which is least sure for the lowest branches, and can make a real mode imaginary. At ζ = 0 the longitudinal modes have their shift for that direction. The moments make some equivalent directions unlike. Each line is only one of those, and its indices don't say which.", "Our tests of these vibrations against measurement had no crystal with a partly filled 4f shell in the core.", "The remaining notes are on the crystal's structure and ground state.", "Tm is calculated as trivalent, with its 4f electrons held in the core, so their moment and levels are left out. Its PAW file is pslibrary's, regenerated with an added f projector that was set by agreement with VASP.", "Tm's empty 4f level may really lie below the conduction band, and narrow the gap.", "r²SCAN can choose the wrong magnetic order, or give one to a crystal that really has none."], "caution": "The crystal's structure or ground state is in some doubt; see the notes after the results.", "structure": {"cell": {"a": 8.291}, "sites": [["Ba", "8c", 0.25, 0.25, 0.25], ["Tm", "4a", 0, 0, 0], ["Ru", "4b", 0.5, 0.5, 0.5], ["O", "24e", 0.2637, 0, 0]], "relaxed_in": "r²SCAN", "starting_structure": "a calculated one from the Materials Project"}, "values": {"has_imaginary_modes": false, "highest_frequency_cm-1": 775, "optical_frequencies_at_gamma_cm-1": [94, 96, 96, 108, 109, 109, 116, 116, 116, 192, 192, 194, 264, 264, 270, 351, 351, 353, 371, 373, 373, 535, 535, 538, 558, 567, 775], "frequencies_at_zone_boundary_cm-1": {"L": [83, 83, 92, 92, 93, 95, 146, 146, 159, 162, 163, 172, 188, 190, 210, 241, 303, 303, 347, 349, 362, 362, 404, 425, 554, 557, 557, 562, 731, 750], "X": [84, 86, 86, 86, 86, 115, 115, 123, 124, 136, 196, 196, 202, 232, 232, 274, 274, 298, 328, 328, 372, 372, 413, 423, 528, 528, 544, 566, 696, 744]}, "dispersion_cm-1": {"(ζ, 0, 0)": {"ζ = 0": [0, 0, 0, 94, 96, 96, 108, 109, 109, 116, 116, 126, 192, 194, 249, 264, 264, 270, 351, 353, 371, 373, 373, 399, 535, 538, 558, 567, 679, 775], "ζ = 1/2*": [60, 61, 97, 101, 101, 105, 111, 116, 117, 146, 157, 160, 204, 205, 207, 273, 278, 278, 338, 341, 375, 377, 394, 414, 537, 539, 551, 575, 698, 767], "ζ = 1": [84, 86, 86, 86, 86, 115, 117, 125, 125, 137, 197, 197, 204, 230, 232, 279, 282, 292, 324, 328, 372, 375, 415, 421, 529, 530, 543, 574, 700, 748]}, "(ζ, ζ, 0)": {"ζ = 0": [0, 0, 0, 94, 96, 96, 108, 109, 109, 116, 116, 126, 192, 194, 249, 264, 264, 270, 351, 353, 371, 373, 373, 399, 535, 538, 558, 567, 679, 775], "ζ = 1/2*": [72, 77, 91, 97, 99, 108, 121, 147, 158, 161, 162, 168, 179, 205, 214, 261, 285, 305, 343, 355, 358, 358, 413, 419, 544, 548, 552, 567, 717, 753], "ζ = 1": [84, 86, 86, 86, 86, 115, 115, 123, 124, 136, 196, 196, 202, 232, 232, 274, 274, 298, 328, 328, 372, 372, 413, 423, 528, 528, 544, 566, 696, 744]}, "(ζ, ζ, ζ)": {"ζ = 0": [0, 0, 0, 94, 96, 96, 108, 109, 109, 116, 116, 126, 192, 193, 249, 264, 264, 270, 351, 352, 371, 373, 373, 399, 535, 537, 558, 567, 680, 775], "ζ = 1/4*": [57, 57, 89, 102, 103, 103, 126, 127, 128, 128, 135, 136, 192, 193, 236, 256, 282, 285, 347, 348, 369, 370, 388, 413, 541, 543, 562, 568, 697, 771], "ζ = 1/2": [83, 83, 92, 92, 93, 95, 146, 146, 159, 162, 163, 172, 188, 190, 210, 241, 303, 303, 347, 349, 362, 362, 404, 425, 554, 557, 557, 562, 731, 750]}}, "density_of_states": {"bin_width_cm-1": 40, "percent_of_modes": [0, 5, 17, 12, 11, 6, 4, 6, 8, 6, 6, 0, 0, 10, 3, 0, 0, 2, 4, 1]}, "mean_frequency_cm-1": 293, "mean_frequency_by_element_cm-1": {"Ba": 101, "Tm": 149, "Ru": 272, "O": 385}, "debye_temperature_of_the_mean_frequency_K": 563, "widest_gap_cm-1": 103, "branch_groups": [{"branches": 18, "range_cm-1": [0, 309], "kinetic_energy_percent": {"O": 41, "Ba": 33, "Tm": 16}}, {"branches": 6, "range_cm-1": [324, 425], "kinetic_energy_percent": {"O": 82, "Ru": 17}}, {"branches": 4, "range_cm-1": [528, 576], "kinetic_energy_percent": {"O": 95}}, {"branches": 2, "range_cm-1": [679, 775], "kinetic_energy_percent": {"O": 97}}], "zero_point_energy_meV_per_atom": 54.6, "vibrational_free_energy_meV_per_atom": {"50 K": 54, "100 K": 52, "200 K": 39, "298 K": 18, "600 K": -85, "1000 K": -279}, "vibrational_entropy_J_per_K_mol_atoms": {"50 K": 2.0, "100 K": 7.2, "200 K": 16.9, "298 K": 24.5, "600 K": 40.1, "1000 K": 52.4}, "isochoric_heat_capacity_J_per_K_mol_atoms": {"50 K": 4.6, "100 K": 10.6, "200 K": 17.3, "298 K": 20.5, "600 K": 23.6, "1000 K": 24.4}, "isochoric_specific_heat_at_298_K_J_per_g_K": 0.32, "mean_on_site_force_constant_N_per_m": {"Ba": 93, "Tm": 260, "Ru": 555, "O": 171}, "rms_displacement_along_one_axis_at_298_K_Å": {"Ba": 0.08, "Tm": 0.056, "Ru": 0.05, "O": 0.087}, "rms_displacement_along_one_axis_at_0_K_Å": {"Ba": 0.036, "Tm": 0.028, "Ru": 0.028, "O": 0.06}}, "ground_state": {"method": "r²SCAN", "program": "our DFT code", "energy_above_hull_meV_per_atom": 0, "magnetic_order_without_4f_moments": "antiferromagnetic"}, "notes_on_the_results": {"notes": ["The optical frequencies at Γ are without the shift of the longitudinal modes, which takes none above the highest.", "The zone's boundary is listed only where a wave doubles the cell. The softest mode there has 80% of its kinetic energy on Ba and 18% on Tm, and moves the atoms mostly across the wavevector. Ba moves furthest.", "The forces are those of its calculated antiferromagnetic order at 0 K.", "The remaining notes are on the crystal's structure and ground state.", "Without a U, the gap in r²SCAN of a compound with moments on an open d shell can be several times too narrow.", "The ground state leaves out spin–orbit coupling, which is strong on Ru, and can change or remove the moments, and with them the order and any gap."]}, "run_times": {"this_property": ["Our DFT code, r²SCAN single point, 30 runs (spin-polarised): from 24 s (20 atoms, 256 k-points) to 3.0 min (40 atoms, 128 k-points) on 16 vCPUs (AMD EPYC), summing to 57 min.", "Our DFT code, PBEsol+U single point, 2 runs (20 atoms, spin-polarised): 11 s (36 k-points) and 27 s (150 k-points) on 4 vCPUs (AMD EPYC).", "Our DFT code, PBEsol+U single point (20 atoms, 256 k-points, spin-polarised): 17 s on 16 vCPUs (AMD EPYC).", "Our DFT code, PBEsol+U relaxation (20 atoms, 64 k-points, spin-polarised, 6 steps): 42 s on 16 vCPUs (AMD EPYC).", "Our DFT code, PBEsol+U single point with band energies (20 atoms, 150 k-points, bands at 68 k-points, spin-polarised): 23 s on 16 vCPUs (AMD EPYC).", "Our DFT code, PBEsol+U single point with band energies (20 atoms, 150 k-points, bands at 12 k-points, spin-polarised): 24 s on 4 vCPUs (AMD EPYC).", "Our DFT code, PBEsol+U DFPT permittivity and Born charges with their ground state (20 atoms, 96 k-points, 384-point k-mesh for the field's response in a reduced basis, spin-polarised): 3.4 min on 16 vCPUs (AMD EPYC).", "phonopy, phonon spectrum and thermal properties from given force constants (10 atoms): 3 s on 4 vCPUs (AMD EPYC).", "phonopy, phonon density of states from given force constants (10 atoms): 2 s on 4 vCPUs (AMD EPYC).", "phonopy, phonon dispersion from given force constants (10 atoms): 1 s on 4 vCPUs (AMD EPYC).", "Together these used 16 vCPU-hours."]}}